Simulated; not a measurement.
{"formula": "KRhF5", "space_group": "Imma", "property": "Bader charges", "method": {"name": "r²SCAN, with Bader's analysis of the density", "program": "our DFT code", "known_error": "In our tests on over 100 crystals, our DFT code's and VASP's mean charges of an element differed by 0.01 e in the median, and by about 0.3 e at most, in perchlorates, where our DFT code's match a calculation with all the electrons."}, "notes": ["A Bader charge is not an oxidation state: in a salt it's usually smaller, and in an alloy it also counts how the atoms share the space.", "Our own script averages the atoms' charges, and gives any maximum of the density on a bond between two like atoms of a non-metal or metalloid to those atoms.", "The remaining notes are on the crystal's structure and ground state.", "r²SCAN can choose the wrong magnetic order, or give one to a crystal that really has none."], "caution": "The crystal's structure or ground state is in some doubt; see the notes after the results.", "values": {"mean_charges_e": {"K": 0.93, "Rh": 2.03, "F": -0.59}, "mean_basin_volumes_Å3": {"K": 19.4, "Rh": 10.8, "F": 15.1}}, "structure": {"cell": {"a": 7.459, "b": 7.807, "c": 7.681}, "sites": [["K", "4e", 0, 0.25, 0.7186], ["Rh", "4c", 0.25, 0.25, 0.25], ["F", "4e", 0, 0.25, 0.338], ["F", "8g", 0.25, 0.0077, 0.25], ["F", "8i", 0.194, 0.25, 0.0105]], "relaxed_in": "r²SCAN", "starting_structure": "a calculated one from the Alexandria database"}, "ground_state": {"method": "r²SCAN", "program": "our DFT code", "energy_above_hull_meV_per_atom": 15, "magnetic_order": "antiferromagnetic"}, "notes_on_the_results": {"notes": ["The basins leave out 5% of the cell, where the density is under 0.001 electrons per bohr³.", "The remaining notes are on the crystal's structure and ground state.", "The crystal lies 15 meV per atom above another structure of this formula, one built by analogy in space group P2_12_12_1.", "Without a U, the gap in r²SCAN of a compound with moments on an open d shell can be several times too narrow.", "The ground state leaves out spin–orbit coupling, which is strong on Rh, and can change or remove the moments, and with them the order and any gap."]}, "run_times": {"this_property": ["Our DFT code, r²SCAN single point with Bader charges (14 atoms, 192 k-points, spin-polarised): 19 s on 16 vCPUs (AMD EPYC)."]}}